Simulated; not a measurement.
{"material": "amorphous Ca₀.₅Sn₀.₅O₁.₀₉N₀.₂₇ on GaN", "family": "amorphous insulators on GaN and silicon carbide", "design": {"channel": "GaN", "host": "Ca", "guest": "Sn", "share": 0.5, "nitrogen": 0.2}, "what": "one cell of amorphous Ca₀.₅Sn₀.₅O₁.₀₉N₀.₂₇", "formula": "Ca24Sn24N14O51", "method": "Quenched from the melt with the learned potential PET-MAD, which also gave the vibrations, and relaxed with its cell in r²SCAN (our DFT code). The gap with vibrations is from one snapshot, so its difference from the gap at rest is noisy. A gap is at Γ. It passes over one filled level for every 20 anions, and up to as many empty ones that are spread over fewer than ten atoms. The optical permittivity is from r²SCAN in VASP.", "check_against_measurements": {"summary": "Barriers for holes were compared with 18 photoemission values from three groups, mostly of simple oxides on GaN. A change of insulator within one group's values was 0.63 eV off, against 1.03 eV for predicting no change, but among the metal oxides alone it was hardly better than predicting no change. Barriers for electrons failed the same check (1.6 eV off, no better than no change), and oxynitrides, the interface's own dipole and the other properties are unchecked.", "properties": {"barrier for holes": {"bar": "missed, with an error in a change of 0.63 eV, where 0.5 was allowed and predicting no change gives 1.03", "least_change_taken_as_resolved": "0.65 eV"}}, "failed": {"barrier for electrons": "an error in a change of 1.63 eV, against a bar of 0.50 and 1.60 for predicting no change"}}, "caveats": ["By our own rule, a cell is partly crystallised if its cations' strongest Bragg peak is over half a perfect crystal's. Glassy ones have 0.15 to 0.4 of it, and some lie between.", "The hybrid's gaps of these glasses can miss those of real films by about 2 eV either way. Silica's is 9.9 eV against a measured 8.9 (Afanas'ev and Stesmans, 2000), and MgO's barriers on GaN are 2.3 eV for holes and 0.1 for electrons, against a measured 1.2 and 2.8 (Supardan and colleagues, 2019)."], "caution": "Some of these results are doubtful; see the notes after them.", "quench_ps": 14.4, "partly_crystallised": false, "density_g_cm3": 4.572, "optical_permittivity_zz": 12.182, "gap_ev": {"r2scan": 2.154, "hse06": 2.892, "dielectric_dependent_pbe0": 2.411, "dielectric_dependent_pbe0_with_vibrations": 2.28}, "cations": {"Ca": {"anions_around": 5.792, "median_bond_angstrom": 2.417}, "Sn": {"anions_around": 5.0, "median_bond_angstrom": 2.071}}, "largest_force_left_ev_angstrom": 0.045, "structure_from_learned_potential": {"lattice_angstrom": [[12.068, 0.0, 0.0], [0.0, 12.068, 0.0], [0.0, 0.0, 12.068]], "sites_fractional": [["O", 0.0218, 0.4241, 0.5761], ["O", 0.5695, 0.2296, 0.643], ["O", 0.718, 0.7068, 0.0342], ["O", 0.1189, 0.2124, 0.7257], ["Ca", 0.6873, 0.2779, 0.5006], ["Ca", 0.1462, 0.4662, 0.9424], ["Ca", 0.7664, 0.2205, 0.2749], ["Ca", 0.4476, 0.378, 0.5776], ["O", 0.2807, 0.4727, 0.5555], ["Sn", 0.9983, 0.5929, 0.5758], ["N", 0.2962, 0.3303, 0.947], ["Sn", 0.6006, 0.0268, 0.3124], ["Sn", 0.3304, 0.9897, 0.9176], ["N", 0.5565, 0.5283, 0.0661], ["O", 0.8883, 0.0863, 0.7288], ["Sn", 0.7859, 0.1014, 0.86], ["Ca", 0.3487, 0.7145, 0.9109], ["O", 0.8132, 0.8394, 0.453], ["O", 0.9092, 0.6126, 0.4325], ["Ca", 0.5851, 0.0048, 0.0301], ["O", 0.6609, 0.0178, 0.4745], ["Ca", 0.96, 0.3362, 0.4278], ["O", 0.5933, 0.1907, 0.3513], ["Ca", 0.1652, 0.8087, 0.1293], ["O", 0.4155, 0.0889, 0.0261], ["O", 0.1099, 0.214, 0.383], ["Ca", 0.8641, 0.979, 0.0955], ["Sn", 0.5245, 0.6443, 0.6817], ["O", 0.1177, 0.439, 0.3389], ["O", 0.4348, 0.0056, 0.3764], ["O", 0.4502, 0.7148, 0.2145], ["N", 0.3685, 0.0864, 0.7766], ["O", 0.2219, 0.8646, 0.9368], ["Ca", 0.7377, 0.5315, 0.5035], ["O", 0.6095, 0.686, 0.5425], ["N", 0.8441, 0.6051, 0.6654], ["N", 0.4699, 0.5663, 0.9676], ["O", 0.5687, 0.432, 0.4495], ["O", 0.8471, 0.1891, 0.4538], ["Ca", 0.8401, 0.0306, 0.5445], ["Sn", 0.7826, 0.747, 0.7311], ["Sn", 0.5017, 0.1931, 0.7885], ["Sn", 0.6786, 0.3883, 0.7703], ["Sn", 0.6332, 0.6145, 0.9304], ["O", 0.6161, 0.0854, 0.8406], ["O", 0.7696, 0.381, 0.6341], ["O", 0.5041, 0.9079, 0.5986], ["O", 0.5857, 0.8385, 0.3594], ["Sn", 0.1326, 0.2972, 0.2411], ["O", 0.2, 0.1032, 0.9384], ["Sn", 0.4115, 0.4403, 0.8513], ["Ca", 0.0405, 0.071, 0.8472], ["Sn", 0.3459, 0.2288, 0.0694], ["O", 0.7529, 0.962, 0.9463], ["N", 0.0695, 0.6299, 0.7322], ["O", 0.0318, 0.8197, 0.3176], ["O", 0.9754, 0.5916, 0.9862], ["Sn", 0.9236, 0.5598, 0.8205], ["Ca", 0.5118, 0.6028, 0.3789], ["O", 0.8213, 0.8153, 0.1953], ["Sn", 0.2324, 0.5403, 0.4029], ["Ca", 0.073, 0.5517, 0.1748], ["O", 0.9828, 0.4082, 0.8476], ["Ca", 0.9043, 0.3212, 0.9977], ["O", 0.7326, 0.8876, 0.6594], ["N", 0.2809, 0.5399, 0.8228], ["O", 0.6896, 0.6162, 0.3071], ["Sn", 0.4186, 0.8558, 0.2938], ["O", 0.199, 0.6592, 0.2802], ["N", 0.5529, 0.3277, 0.8878], ["O", 0.7823, 0.2703, 0.8424], ["Sn", 0.2534, 0.2164, 0.8194], ["Ca", 0.1929, 0.2983, 0.5559], ["O", 0.8956, 0.6108, 0.1994], ["O", 0.3669, 0.3098, 0.733], ["Ca", 0.9344, 0.2978, 0.7042], ["O", 0.3681, 0.7515, 0.4263], ["N", 0.7507, 0.3628, 0.1279], ["O", 0.4586, 0.8829, 0.923], ["O", 0.2538, 0.8932, 0.274], ["Ca", 0.6329, 0.7596, 0.1906], ["Ca", 0.5732, 0.9122, 0.7804], ["Sn", 0.2317, 0.5943, 0.6747], ["Ca", 0.362, 0.5763, 0.1438], ["Ca", 0.4807, 0.0976, 0.5351], ["Ca", 0.4512, 0.3145, 0.3295], ["O", 0.9966, 0.8335, 0.044], ["O", 0.2272, 0.9144, 0.5063], ["N", 0.5353, 0.484, 0.7226], ["Sn", 0.8831, 0.7454, 0.3347], ["Ca", 0.2591, 0.0837, 0.3728], ["O", 0.7514, 0.5052, 0.876], ["N", 0.3655, 0.7157, 0.6873], ["Sn", 0.88, 0.7167, 0.0553], ["N", 0.6253, 0.7216, 0.7968], ["N", 0.1561, 0.6559, 0.5107], ["O", 0.3511, 0.2259, 0.4778], ["O", 0.8823, 0.734, 0.8634], ["Ca", 0.0841, 0.741, 0.8975], ["Sn", 0.6527, 0.8511, 0.5092], ["O", 0.7203, 0.0565, 0.1965], ["O", 0.4808, 0.2958, 0.1404], ["O", 0.2048, 0.641, 0.0432], ["Sn", 0.7715, 0.4956, 0.2331], ["O", 0.3645, 0.4897, 0.3183], ["O", 0.5238, 0.9365, 0.1865], ["Sn", 0.6009, 0.3662, 0.0505], ["Sn", 0.3584, 0.8357, 0.5698], ["Sn", 0.1763, 0.7884, 0.394], ["O", 0.8015, 0.3998, 0.3622], ["O", 0.9148, 0.1276, 0.9716], ["O", 0.2788, 0.2136, 0.2199], ["N", 0.0641, 0.365, 0.1103]]}, "structure_after_r2scan": {"lattice_angstrom": [[12.144, -0.078, -0.005], [-0.078, 11.998, 0.012], [-0.005, 0.012, 12.022]], "sites_fractional": [["O", 0.022, 0.4247, 0.5763], ["O", 0.5716, 0.2341, 0.6447], ["O", 0.7202, 0.6989, 0.0367], ["O", 0.1177, 0.2117, 0.7221], ["Ca", 0.689, 0.2807, 0.4979], ["Ca", 0.1455, 0.463, 0.9414], ["Ca", 0.768, 0.2228, 0.2733], ["Ca", 0.4475, 0.3788, 0.5778], ["O", 0.2813, 0.4734, 0.5551], ["Sn", 0.9992, 0.5945, 0.577], ["N", 0.2931, 0.3234, 0.9458], ["Sn", 0.6009, 0.0283, 0.3109], ["Sn", 0.3303, 0.9833, 0.9144], ["N", 0.5561, 0.5255, 0.0638], ["O", 0.8847, 0.089, 0.7235], ["Sn", 0.7843, 0.1004, 0.8563], ["Ca", 0.3514, 0.7102, 0.9119], ["O", 0.8122, 0.8407, 0.452], ["O", 0.9101, 0.6152, 0.4341], ["Ca", 0.5826, 0.0088, 0.0299], ["O", 0.6641, 0.0207, 0.4719], ["Ca", 0.9607, 0.342, 0.4246], ["O", 0.5945, 0.1934, 0.3496], ["Ca", 0.1695, 0.8074, 0.1308], ["O", 0.4064, 0.081, 0.0314], ["O", 0.1102, 0.2142, 0.3853], ["Ca", 0.8638, 0.9811, 0.0935], ["Sn", 0.5226, 0.6459, 0.6811], ["O", 0.1202, 0.4392, 0.3368], ["O", 0.4366, 0.0091, 0.3754], ["O", 0.4505, 0.7136, 0.2186], ["N", 0.3681, 0.0817, 0.7733], ["O", 0.2291, 0.854, 0.9433], ["Ca", 0.7384, 0.5355, 0.5029], ["O", 0.6113, 0.6855, 0.5432], ["N", 0.8467, 0.6071, 0.6668], ["N", 0.467, 0.5619, 0.9724], ["O", 0.5686, 0.4335, 0.4496], ["O", 0.8488, 0.1931, 0.4506], ["Ca", 0.8444, 0.0315, 0.5385], ["Sn", 0.7842, 0.7484, 0.7325], ["Sn", 0.4997, 0.1913, 0.7883], ["Sn", 0.6772, 0.3859, 0.7674], ["Sn", 0.6333, 0.6099, 0.9295], ["O", 0.6153, 0.0858, 0.8401], ["O", 0.7702, 0.3841, 0.6323], ["O", 0.5091, 0.9078, 0.6], ["O", 0.5855, 0.8389, 0.3604], ["Sn", 0.1318, 0.2953, 0.2414], ["O", 0.1957, 0.0903, 0.9273], ["Sn", 0.4103, 0.4374, 0.8519], ["Ca", 0.0352, 0.0692, 0.8387], ["Sn", 0.3446, 0.2254, 0.0705], ["O", 0.7496, 0.9611, 0.9454], ["N", 0.071, 0.6303, 0.7342], ["O", 0.0318, 0.8235, 0.3229], ["O", 0.9741, 0.5897, 0.9875], ["Sn", 0.9238, 0.5599, 0.8214], ["Ca", 0.5126, 0.606, 0.3805], ["O", 0.822, 0.8179, 0.1934], ["Sn", 0.2325, 0.5428, 0.4034], ["Ca", 0.072, 0.5518, 0.1744], ["O", 0.9818, 0.407, 0.8464], ["Ca", 0.9011, 0.3215, 0.9961], ["O", 0.7353, 0.8891, 0.6605], ["N", 0.2804, 0.5359, 0.822], ["O", 0.6911, 0.6193, 0.3083], ["Sn", 0.419, 0.8561, 0.2973], ["O", 0.1983, 0.6624, 0.2813], ["N", 0.5517, 0.3249, 0.8877], ["O", 0.7802, 0.2695, 0.8406], ["Sn", 0.252, 0.2102, 0.8163], ["Ca", 0.1934, 0.297, 0.5551], ["O", 0.8968, 0.6129, 0.201], ["O", 0.3657, 0.3076, 0.732], ["Ca", 0.9327, 0.2979, 0.7015], ["O", 0.3646, 0.7606, 0.4347], ["N", 0.7506, 0.3646, 0.127], ["O", 0.4612, 0.8811, 0.9233], ["O", 0.2566, 0.8952, 0.2739], ["Ca", 0.6334, 0.7621, 0.1898], ["Ca", 0.5774, 0.9099, 0.7828], ["Sn", 0.232, 0.5957, 0.6747], ["Ca", 0.3615, 0.5741, 0.1458], ["Ca", 0.4857, 0.0983, 0.5337], ["Ca", 0.4511, 0.3146, 0.3295], ["O", 0.0007, 0.8328, 0.0465], ["O", 0.2185, 0.9202, 0.5071], ["N", 0.5362, 0.4846, 0.7267], ["Sn", 0.8834, 0.7481, 0.3345], ["Ca", 0.2591, 0.0823, 0.3751], ["O", 0.752, 0.5031, 0.8741], ["N", 0.3649, 0.7173, 0.6894], ["Sn", 0.8807, 0.7181, 0.0548], ["N", 0.6276, 0.7191, 0.7975], ["N", 0.1554, 0.6563, 0.5124], ["O", 0.3544, 0.2269, 0.4786], ["O", 0.8844, 0.7371, 0.865], ["Ca", 0.0867, 0.7397, 0.9002], ["Sn", 0.6532, 0.8532, 0.5101], ["O", 0.7192, 0.059, 0.1932], ["O", 0.4798, 0.2926, 0.1395], ["O", 0.2038, 0.6335, 0.0448], ["Sn", 0.7701, 0.4988, 0.2317], ["O", 0.3642, 0.491, 0.3205], ["O", 0.5245, 0.9357, 0.1862], ["Sn", 0.6018, 0.3619, 0.0496], ["Sn", 0.3526, 0.8486, 0.5809], ["Sn", 0.1766, 0.7921, 0.3967], ["O", 0.7997, 0.4026, 0.3618], ["O", 0.9133, 0.1278, 0.9665], ["O", 0.2777, 0.215, 0.2217], ["N", 0.0604, 0.3624, 0.1109]]}, "notes_on_the_results": {"known_limit": "Against 12 measured cases on GaN and SiC, ten of this method's conduction edges were within about 0.8 eV, as often high as low. MgO's was about 3 eV too low, and that of an oxide of Al and Ti 1.5 eV too high. So a change in the barrier for electrons between insulators was no better than predicting none. "}, "run_times": ["r²SCAN and HSE06 on the channel's crystal in our DFT code (4 atoms): 11 s on 16 vCPUs (Intel Xeon).", "melt, quench and vibrations of the glass with PET-MAD, 6 runs (113 atoms): 932 to 2,906 s each on 4 vCPUs (AMD EPYC, Intel Xeon).", "r²SCAN relaxation of the glass in our DFT code, 5 runs (113 atoms): 173 to 2,015 s each on 16 vCPUs (Intel Xeon).", "levels of the glass in our DFT code, once with HSE06 and twice with dielectric-dependent PBE0, 4 runs (113 atoms): 506 to 1,066 s each on 16 vCPUs (Intel Xeon).", "r²SCAN relaxation of the glass in our DFT code, with no result: 628 s on 16 vCPUs (Intel Xeon).", "melt and quench of the insulator on the channel with PET-MAD, 10 runs (299 atoms): 781 to 2,345 s each on 16 vCPUs (AMD EPYC, Intel Xeon).", "r²SCAN relaxation of the stack in our DFT code, 10 runs (389 atoms): 481 to 2,051 s each on 16 vCPUs (Intel Xeon)."]}